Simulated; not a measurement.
{"formula": "BaTiS3", "space_group": "P6_3/mmc", "property": "relaxed structure and formation energy", "method": {"name": "r²SCAN", "program": "dft", "known_error": "On compounds other than oxides and halides in our tests, it missed measured formation enthalpies by 0.06 eV per atom and volumes by 1.6% on average. Its competing phases and elements may have used one too. Put on one zero, their energies agreed within 0.13 meV per atom in nine of ten, but about one magnetic run in fifty ended in another state."}, "notes": ["A learned potential took the relaxation's first steps, and DFT finished it. No distortion of lower symmetry was looked for, except any that an order of spins or orbitals brings, so the crystal may be unstable against one.", "The hull is built from a list of measured and predicted phases of these elements, in the same method. Most of those were relaxed by a learned potential and then loosely by DFT, which in a few left the potential's cell as it was.", "In our tests the cohesive energies of 22 transition metals missed by 0.4 eV per atom on average, and a compound carries its elements' errors in proportion.", "The formation energy is relative to bcc Ba, ω-Ti (lower in r²SCAN than its usual form) and orthorhombic S₈.", "A real form can lie above another if it is made at high pressure or temperature. DFT can also misrank two forms, as r²SCAN puts rutile above anatase, and hcp Co above bcc."], "caution": "Some of these results are doubtful; see the notes after them.", "values": {"formation_energy_eV_per_atom": -1.938, "energy_above_hull_meV_per_atom": 13, "cohesive_energy_eV_per_atom": 5.05, "band_gap_eV": 0.0, "states_at_fermi_level_per_eV_per_atom": 0.05, "unenhanced_sommerfeld_coefficient_mJ_per_K2_per_mol_of_atoms": 0.12, "density_g_per_cm3": 4.02, "volume_Å3_per_atom": 23.26, "magnetic_order": "none", "dimensions_of_bonding": 3, "is_polar": false, "nearest_neighbours_Å": {"Ti–S": 2.43, "Ba–S": 3.39}, "neighbours": {"Ba": "12 S (6 at 3.39 and 6 at 3.53 Å) [BaS₁₂ anticuboctahedron]", "Ti": "6 S at 2.43 Å and 2 Ti at 2.92 Å [TiS₆ octahedron]", "S": "2 Ti at 2.43 Å (74° apart) and 4 Ba (2 at 3.39 and 2 at 3.53 Å)"}, "lowest_mixture_of_other_formulas": [{"formula": "Ba2TiS4", "space_group": "Pnma", "share_of_atoms": 0.7, "formation_energy_eV_per_atom": -2.123, "structure_is_from": "the Materials Project"}, {"formula": "TiS2", "space_group": "P-3m1", "share_of_atoms": 0.3, "formation_energy_eV_per_atom": -1.498, "structure_is_from": "the Materials Project"}], "energy_above_that_mixture_meV_per_atom": -2}, "measured": ["The measured band gap is 0.27 eV, for light polarised along c, at an unstated temperature, by infrared transmission, on a single crystal, taken here to be of the form with space group P6_3/mmc (Zhao et al., arXiv:2204.03680, 2022).", "The measured bulk modulus is 55.4 ± 2.9 GPa, at room temperature, by high-pressure x-ray diffraction, on a powder (Ke et al., Science Advances, 2025).", "The measured thermal conductivity of the lattice is 1.69 ± 0.24 W/(m K), along c, at room temperature, by time-domain thermoreflectance, on a single crystal (Zhao et al., arXiv:2204.03680, 2022).", "The measured thermal conductivity of the lattice is 0.39 W/(m K), in the basal plane, at room temperature, by time-domain thermoreflectance, on a single crystal (Sun et al., Nature Communications, 2020).", "The measured refractive index is about 3.37, for light polarised along c, in the infrared (quoted by Zhao et al., Advanced Optical Materials, 2024).", "The measured refractive index is about 2.61, for light polarised in the basal plane, in the infrared (quoted by Zhao et al., Advanced Optical Materials, 2024).", "The measured birefringence is about 0.8, for wavelengths of about 4 µm and above, by infrared spectroscopy and ellipsometry, on a single crystal (Chen et al., arXiv:2403.05869, 2024).", "A measured gap includes the effects of vibrations and of spin–orbit coupling, which usually narrow it, and an optical one is lower again by the exciton's binding. Where the gap is indirect, a value that isn't said to be direct or indirect may be the lowest direct gap.", "Measured: band gap 0.35 eV (lowest absorption edge in polarised infrared transmission).", "Measured: volume 22.92 Å³/atom (diffraction)."], "structure": {"cell": {"a": 6.779, "c": 5.843}, "sites": [["Ba", "2c", "1/3", "2/3", 0.25], ["Ti", "2a", 0, 0, 0], ["S", "6h", 0.8351, 0.6702, 0.25]], "relaxed_in": "r²SCAN", "before_relaxation": {"source": "a calculated one from the Materials Project", "space_group": "P6_3/mmc", "cell": {"a": 6.803, "c": 5.854}, "sites": [["Ba", "2c", "1/3", "2/3", 0.25], ["Ti", "2a", 0, 0, 0], ["S", "6h", 0.8355, 0.671, 0.25]]}}, "notes_on_the_results": {"notes": ["The states at the Fermi level are averaged over about 0.1 eV. Its bands overlap so little that this average may be what gives it most of them, so they and the Sommerfeld coefficient are only rough.", "In a separate calculation of its elastic constants at 0 K, a strain lowered the structure's energy, so it came out mechanically unstable. These values are for it undistorted.", "The crystal lies 13 meV per atom above another structure of this formula, one from Alexandria in space group Cc. That structure has a formation energy of −1.951 eV per atom and 23.7 Å³ per atom, and is listed with 10 atoms in its primitive cell. On its own mesh of k-points, that structure's gap is 0.7 eV in r²SCAN (a full calculation, which looks between those k-points, may find it up to 1 eV narrower, or closed).", "The relaxed crystal is itself among the listed phases, one from the Materials Project, and the Materials Project or the COD lists a sample in its space group.", "No lower state came from starting with parallel spins.", "Any gap is under 0.05 eV, as the valence and conduction bands touch or nearly do.", "Its bands, in r²SCAN, touch or overlap only slightly, and that functional can close a real gap."]}, "run_times": {"relaxation_and_ground_state": ["r²SCAN single point, 6 runs (10 atoms): from 5 s (162 k-points, light settings) to 9 s (576 k-points) on 4 vCPUs (AMD EPYC), summing to 43 s.", "r²SCAN relaxation (10 atoms, 5×5×5 k-mesh, 5 steps): 7 s on 4 vCPUs (AMD EPYC).", "r²SCAN single point with band energies, 2 runs (10 atoms, 252 k-points): 8 s (bands at 104 k-points) and 10 s (bands at 285 k-points) on 16 vCPUs (AMD EPYC).", "r²SCAN single point with band energies, 2 runs (10 atoms, 252 k-points): 7 s (bands at 29 k-points) and 7 s (bands at 15 k-points) on 4 vCPUs (AMD EPYC).", "Together these used 9.1 vCPU-minutes."]}}